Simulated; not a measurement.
{"formula": "EuPdGe3", "space_group": "I4mm", "property": "relaxed structure and formation energy", "method": {"name": "r²SCAN", "program": "dft", "known_error": "On alloys and other crystals with few anions or none in our tests, it missed measured formation enthalpies by 0.05 eV per atom and volumes by 1.5% on average. Its competing phases and elements may have used one too. Put on one zero, their energies agreed within 0.13 meV per atom in nine of ten, but about one magnetic run in fifty ended in another state."}, "notes": ["A learned potential took the relaxation's first steps, and DFT finished it. No distortion of lower symmetry was looked for, except any that an order of spins or orbitals brings, so the crystal may be unstable against one.", "The hull is built from a list of measured and predicted phases of these elements, in the same method. Most of those were relaxed by a learned potential and then loosely by DFT, which in a few left the potential's cell as it was.", "In our tests the cohesive energies of 22 transition metals missed by 0.4 eV per atom on average, and a compound carries its elements' errors in proportion.", "The states at the Fermi level are averaged over about 0.1 eV.", "A label such as Ge1 counts that element's sites, in the structure's order.", "Our list of phases has no other structure of this formula, so none was compared.", "r²SCAN puts Eu's filled 4f levels too high, which narrows the gap of a compound of divalent Eu or closes it, and its volume can be 5% too small.", "r²SCAN can choose the wrong magnetic order in a metal."], "structure": {"cell": {"a": 4.463, "c": 10.09}, "sites": [["Eu", "2a", 0, 0, 0], ["Pd", "2a", 0, 0, 0.3513], ["Ge", "2a", 0, 0, 0.5948], ["Ge", "4b", 0, 0.5, 0.2416]], "relaxed_in": "r²SCAN", "before_relaxation": {"source": "a calculated one from the Materials Project", "space_group": "I4mm", "cell": {"a": 4.465, "c": 10.107}, "sites": [["Eu", "2a", 0, 0, 0], ["Pd", "2a", 0, 0, 0.3517], ["Ge", "2a", 0, 0, 0.5949], ["Ge", "4b", 0, 0.5, 0.2422]]}}, "values": {"formation_energy_eV_per_atom": -0.598, "energy_above_hull_meV_per_atom": 0, "cohesive_energy_eV_per_atom": 4.18, "band_gap_eV": 0.0, "states_at_fermi_level_per_eV_per_atom": 0.41, "unenhanced_sommerfeld_coefficient_mJ_per_K2_per_mol_of_atoms": 0.97, "density_g_per_cm3": 7.87, "volume_Å3_per_atom": 20.1, "magnetic_order": "antiferromagnetic", "kind_of_order_is_decided_in_this_method": true, "net_moment_μB_per_formula_unit": 0.0, "dimensions_of_bonding": 3, "is_polar": true, "nearest_neighbours_Å": {"Pd–Ge": 2.46, "Eu–Ge": 3.3}, "neighbours": {"Eu": "12 Ge (8 at 3.30 and 4 at 3.43 Å) and 5 Pd (4 at 3.49 and 1 at 3.54 Å) [1 more Ge at 4.09 Å]", "Pd": "5 Ge (1 at 2.46 and 4 at 2.49 Å) and 5 Eu (4 at 3.49 and 1 at 3.54 Å)", "Ge1": "1 Pd at 2.46 Å, 4 Ge at 2.68 Å and 4 Eu at 3.30 Å", "Ge2": "2 Pd at 2.49 Å, 2 Ge at 2.68 Å and 4 Eu (2 at 3.30 and 2 at 3.43 Å) [4 more Ge at 3.16 Å]"}, "lowest_mixture_of_other_formulas": [{"formula": "Eu2Pd3Ge5", "space_group": "Ibam", "share_of_atoms": 0.5, "formation_energy_eV_per_atom": -0.703, "structure_is_by_analogy": true}, {"formula": "Eu2PdGe3", "space_group": "P6/mmm", "share_of_atoms": 0.3, "formation_energy_eV_per_atom": -0.82, "structure_is_by_analogy": true}, {"formula": "Ge", "share_of_atoms": 0.2}], "energy_above_that_mixture_meV_per_atom": 0}, "measured": ["The measured magnetic order is antiferromagnetic, by magnetic susceptibility and heat capacity, at low temperature (Kaczorowski et al., Solid State Communications, 2012).", "The measured Néel temperature is 12.2 K, by Mössbauer spectroscopy, on a powder (Albedah et al., Journal of Alloys and Compounds, 2014).", "The measured direction of the moments is in the basal plane, at 2 K, by Mössbauer spectroscopy, on a powder (Albedah et al., Journal of Alloys and Compounds, 2014).", "The measured effective moment of the f ion is 7.82 μB, up to 300 K, by a Curie–Weiss fit to susceptibility, on a polycrystal (Albedah et al., Journal of Alloys and Compounds, 2014).", "A real order can be non-collinear, or repeat over a longer distance than any of the few arrangements that are calculated."], "notes_on_the_results": {"notes": ["The formation energy is relative to distorted bcc Eu (antiferromagnetic in r²SCAN), fcc Pd (ferromagnetic in r²SCAN, unlike the real metal; the moments lower it by about 10 meV per atom) and diamond Ge.", "The relaxed crystal is itself among the listed phases, one from the Materials Project, and the Materials Project or the COD lists a sample in its space group."]}, "run_times": {"relaxation_and_ground_state": ["r²SCAN single point, 4 runs (spin-polarised): from 9 s (5 atoms, 5×5×5 k-mesh) to 31 s (10 atoms, 256 k-points, light settings) on 4 vCPUs (AMD EPYC), summing to 81 s.", "r²SCAN single point, 3 runs (10 atoms, spin-polarised): from 12 s to 20 s (both of those: 256 k-points, light settings) on 16 vCPUs (AMD EPYC), summing to 48 s.", "r²SCAN relaxation (5 atoms, 400 k-points, spin-polarised, 5 steps): 26 s on 4 vCPUs (AMD EPYC).", "r²SCAN single point with band energies (10 atoms, 432 k-points, bands at 115 k-points, spin-polarised): 40 s on 16 vCPUs (AMD EPYC).", "Together these used 31 vCPU-minutes."]}}